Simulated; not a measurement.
{"formula": "Y5Sn3", "space_group": "P6_3/mcm", "property": "relaxed structure and ground state", "method": {"name": "r²SCAN", "program": "dft", "spin_orbit_shift_from": {"band gap": "r²SCAN+SOC", "formation energy": "r²SCAN+SOC"}, "in_general": "The crystal is relaxed with density functional theory in a plane-wave PAW code, using r²SCAN, a meta-GGA functional, with spin. DFT starts from a learned potential's guess (PET-MAD or PET-OMat) where that lies near the starting structure, and from the starting structure too where the guess goes far. A few collinear magnetic orders are tried wherever a moment survives, and the relaxation keeps the starting symmetry unless such an order lowers it. All this is at 0 K, for perfectly ordered crystals, without zero-point energy, spin–orbit coupling, a Hubbard U or long-range dispersion forces.", "caveats": ["Grey tin, the reference for Sn, really lies about 0.02 eV per atom below white tin, the metal (Mehl et al., arXiv:2010.07168), and r²SCAN makes that 0.13. So a metal's formation energy can be about 0.1 eV too high for each Sn atom, as our fit to measured intermetallics also finds, with a wide scatter. That changes its energy above competing phases only as far as elemental Sn is one of those competing phases."]}, "notes": ["Grey tin, the reference for Sn, really lies about 0.02 eV per atom below white tin, the metal (Mehl et al., arXiv:2010.07168), and r²SCAN makes that 0.13. So a metal's formation energy can be about 0.1 eV too high for each Sn atom, as our fit to measured intermetallics also finds, with a wide scatter. That changes its energy above competing phases only as far as elemental Sn is one of those competing phases."], "values": {"volume_Å3_per_atom": 28.64, "density_g_per_cm3": 5.8, "formation_energy_eV_per_atom": -0.866, "cohesive_energy_eV_per_atom": 4.66, "band_gap_eV": 0.0, "formation_energy_with_spin_orbit_eV_per_atom": -0.868, "band_gap_with_spin_orbit_eV": 0.0, "magnetic_order": "ferromagnetic", "net_spin_moment_μB_per_formula_unit": 0.34, "largest_atomic_spin_moment_μB": 0.04}, "structure": {"cell": {"a": 8.956, "c": 6.595}, "sites": [["Y", "4d", "1/3", "2/3", 0], ["Y", "6g", 0.24, 0, 0.25], ["Sn", "6g", 0.6059, 0, 0.25]], "relaxed_in": "r²SCAN", "starting_structure": "a measured one from the Crystallography Open Database", "before_relaxation": {"space_group": "P6_3/mcm", "cell": {"a": 8.902, "c": 6.536}, "sites": [["Y", "4d", "1/3", "2/3", 0], ["Y", "6g", 0.25, 0, 0.25], ["Sn", "6g", 0.61, 0, 0.25]]}}, "measured": ["Measured at an unlisted temperature: a = 8.902 Å and c = 6.536 Å (Acta Chemica Scandinavica 18, 2394, 1964; COD 1527516). The relaxed volume is 2.1% larger. In the measured cell, the relaxed fractional coordinates put every atom within 0.09 Å of its measured place."], "notes_on_the_results": {"notes": ["Relaxed Y₅Sn₃: space group P6_3/mcm, 16 atoms in the primitive cell, 28.64 Å³ per atom, 5.80 g/cm³", "Neighbours: Y1 has 6 Sn at 3.21 Å and 8 Y (2 at 3.30 and 6 at 3.85 Å). Y2 has 5 Sn (2 at 3.08, 1 at 3.28 and 2 at 3.57 Å) and 10 Y (2 at 3.72, 4 at 3.85 and 4 at 3.94 Å). Sn has 9 Y at 3.08 to 3.57 Å. The shortest Sn–Sn distance is 3.80 Å.", "Formation energy: −0.866 eV per atom, from hcp Y (space group P6_3/mmc, ferromagnetic in r²SCAN, unlike the real metal; the moments lower it by about 40 meV per atom) and grey Sn (space group Fd-3m).", "Magnetism: undecided, since the lowest states are too close to rank with confidence. One has no moments, and the results here are for another, which is ferromagnetic, with a net moment of 0.34 μB per formula unit (μ₀M = 0.017 T). The moments within atomic spheres, whose radii are about 0.4 of each atom's shortest bond and so grow with it, are Y1 0.04 μB. DFT often gives a metal weak moments that the real one lacks, so these may not be real.", "No state is clearly lower than this one, of those found from eight collinear starts. On the structure relaxed from parallel spins, rougher runs with fewer k-points give the states these energies in meV per Y: parallel, −1.1; no moments, 0. With the full k-points, and relaxed only where that promised a gain, the best other state lies 0.2 meV per Y higher. One rougher run, whose opposed spins are slight within the atomic spheres, ended 0.5 meV per Y above parallel spins, and isn't counted among the other states.", "Band gap (r²SCAN): none, so it is a metal. The density of states at the Fermi level, averaged over about 0.1 eV, is 0.51 per eV per atom. Its spin polarisation is 1%, in favour of the majority spin.", "In r²SCAN it is a metal with spin–orbit coupling and without it. The density of states isn't corrected, since the ground state and the runs with and without the coupling don't all have the same net moment, which may or may not be the coupling's doing.", "Spin moments in μB with the coupling (and without it, on the same k-mesh), started from the ground state's own along c: net 0.58 (0.58) per formula unit. Orbital moments aren't counted.", "In r²SCAN the coupling lowers the formation energy by 0.002 eV per atom, to −0.868."]}, "run_times": {"this_calculation": ["r²SCAN single point, 7 runs (16 atoms): from 10 s (96 k-points, light settings) to 2.2 min (96 k-points, spin-polarised, light settings) on 4 vCPUs (AMD EPYC), summing to 4.7 min.", "r²SCAN single point, 5 runs: from 11 s (16 atoms, 288 k-points) to 73 s (32 atoms, 48 k-points, spin-polarised, light settings) on 16 vCPUs (AMD EPYC), summing to 2.9 min.", "r²SCAN relaxation (16 atoms, 150 k-points, 4 steps): 10 s on 16 vCPUs (AMD EPYC).", "r²SCAN single point with band energies (16 atoms, 288 k-points, bands at 68 k-points, spin-polarised): 51 s on 16 vCPUs (AMD EPYC).", "r²SCAN single point with density of states (16 atoms, 80 k-points, 640-point k-mesh for the density of states, spin-polarised): 23 s on 16 vCPUs (AMD EPYC).", "r²SCAN+SOC single point with density of states (16 atoms, 80 k-points, 640-point k-mesh for the density of states): 4.9 min on 16 vCPUs (AMD EPYC).", "Together these used 2.8 vCPU-hours."]}}